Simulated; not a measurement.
{"formula": "CaHf(SO4)3", "space_group": "R3c", "property": "Bader charges", "method": {"name": "r²SCAN, with Bader's analysis of the density", "program": "our DFT code", "known_error": "In our tests on over 100 crystals, our DFT code's and VASP's mean charges of an element differed by 0.01 e in the median, and by about 0.3 e at most, in perchlorates, where our DFT code's match a calculation with all the electrons."}, "notes": ["A Bader charge is not an oxidation state: in a salt it's usually smaller, and in an alloy it also counts how the atoms share the space.", "Our own script averages the atoms' charges, and gives any maximum of the density on a bond between two like atoms of a non-metal or metalloid to those atoms.", "The values leave out spin–orbit coupling.", "The remaining notes are on the crystal's structure and ground state.", "The gap in r²SCAN is typically 20 to 30% too narrow, by our tests."], "values": {"mean_charges_e": {"Ca": 1.71, "Hf": 2.86, "S": 4.15, "O": -1.42}, "mean_basin_volumes_Å3": {"Ca": 12.2, "Hf": 10.1, "S": 3.4, "O": 17.0}}, "structure": {"cell": {"a": 8.948, "c": 23.542}, "sites": [["Ca", "6a", 0, 0, -0.0015], ["Hf", "6a", 0, 0, 0.2103], ["S", "18b", 0.0702, 0.3718, 0.2763], ["O", "18b", 0.0279, 0.207, 0.5617], ["O", "18b", 0.0786, 0.2126, 0.2616], ["O", "18b", 0.0914, 0.4363, 0.6277], ["O", "18b", 0.194, 0.452, 0.3253]], "relaxed_in": "r²SCAN", "starting_structure": "a calculated one from the Materials Project"}, "ground_state": {"method": "r²SCAN", "program": "our DFT code", "energy_above_hull_meV_per_atom": 0, "magnetic_order": "none"}, "notes_on_the_results": {"notes": ["The basins leave out 13% of the cell, where the density is under 0.001 electrons per bohr³."]}, "run_times": {"this_property": ["Our DFT code, r²SCAN single point with Bader charges (34 atoms, 108 k-points): 24 s on 16 vCPUs (AMD EPYC)."]}}